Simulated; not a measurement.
{"fragment": "CH2CHCH", "formula": "C3H4", "covered_by": "Al(CH3)*, 6 in the cell, or 5.9 a nm²", "face": "IrAl(110)", "about": "Part of a network of reactions for the thermal atomic layer deposition of IrAl on itself. The slab was cut from the crystal at rev-vdW-DF2's lattice (a = 3.006 Å), and is 6.5 Å thick, with its lowest 50% of atoms held and Al and Ir outermost. In rev-vdW-DF2 it had the lowest surface energy, by only 1 to 3%, of 8 endings of 5 low-index faces that aren't polar, each in its smallest cell, at chemical potentials midway between those of the film's equilibria with its two neighbouring solids. In rev-vdW-DF2's tests of this slab with Cl, CO and an adatom, a finer k-mesh than the energies' moved an energy of adsorption by up to 0.04 eV (2.2%), a wider cell (where the site was the same) by 0.02 eV (1.0%), and more held layers by 0.08 eV (4.1%), where the percentages are of those energies' mean size.", "method": "Plane-wave PAW DFT in our DFT code. rev-vdW-DF2 made the structures and vibrations, from starts that learned potentials proposed, and r²SCAN+rVV10, optB88-vdW and RPBE are single points on those structures. optB88-vdW is close kin to rev-vdW-DF2, so their agreement shows little. RPBE has no dispersion, so it binds large fragments too weakly, to the slab and to each other. A star marks what is adsorbed. Energies are electronic, with no zero-point energy unless they say so. PET-MAD ran with D3 dispersion. The slab is Al32Ir32, with its lowest 32 atoms held, in a cell of 1.02 nm² by 25 Å, with a dipole correction. Its k-mesh is 2×2 shifted for structures and 3×3 for energies, which are extrapolated from a Gaussian smearing of 0.2 eV. Each energy had a search for lower electronic states. rev-vdW-DF2's also tested for a magnet, and the other methods have spin only where it found one. In a bond or a structure the slab's atoms are marked (s) and the layer's (l), and z is from the slab's highest atom under the layer alone. Atoms count as bonded within 1.22 times the sum of their covalent radii plus 0.1 Å, and hollows of different stacking aren't told apart. Wavenumbers are with the slab held still, so by the reduced mass the stretch of a bond to one of its atoms is too low, by up to about half where that atom is much the lighter. The layer is held still too, so the stretch of a heavy atom's bond to one of its light atoms can be several times too low. The layer's copies are spectators, and whatever the equation names is added to them. Every structure has that same count, which stay whole on the slab but are arranged anew, and its energy is taken against the layer alone, as its own search arranged it, which needn't be the lowest way. What is added can squeeze the spectators into the rest of a small cell, which can cost more than on a wide face at this coverage. Only a metal atom that is added, bare or in a complex, may bond to spectators, and not if one of its ligands is their like. Any other bond to one counts as another species, and so as another step. Whether such a layer would form, or last at a process's temperature, isn't tested here.", "the_layer_alone_in_rev-vdW-DF2": {"copies_by_their_bonds": {"Al to 2 Al and 2 Ir": 6}}, "known_errors": ["Against 9 binding energies of H, O and small molecules on Ru, Rh and Ir, derived from measurements, the mean absolute error was 0.33 eV (29% of the mean size) in rev-vdW-DF2, 0.49 (43%) in r²SCAN+rVV10, 0.33 (29%) in optB88-vdW and 0.29 (25%) in RPBE. In rev-vdW-DF2, all of them were too strong. RPBE's error is mostly that of NH₃ and two alkanes, which it binds too weakly or not at all. In rev-vdW-DF2, 7 differences between them of over 0.2 eV (0.61 on average) were 25% off, and 100% had the right sign. So rev-vdW-DF2 missed our pass mark (0.2 eV and 25%, with differences under 50% off and 85% right in sign). Trends between faces are barely tested. No measured case had a halogen, a precursor or a large ligand, or was on Mo or a compound.", "That check is of clean faces. Among spectators only two values were checked, water's binding among O on Ru and CO's barrier to burning among O on Rh (with 0.44 of a layer, against the measured 0.5), and the mean absolute error was 0.18 eV (20% of the mean size) in rev-vdW-DF2, 0.33 (37%) in r²SCAN+rVV10, 0.18 (21%) in optB88-vdW and 0.27 (30%) in RPBE. These are too few for a pass.", "A lower arrangement may exist. A fragment that is no step's reactant has seldom had such a start.", "Of 161 random states and tops on covered faces, a search twice as long from another seed found one lower by over 0.1 eV for 29 (18%), by 1.12 eV at most, and only a higher one for 25. It found one for 1 of the 2 that had none.", "In 14 random cases with no spin in the narrower cells, VASP's r²SCAN+rVV10 gave the saddles' heights over their two ends within 0.008 eV of this program's on average (1.0% of their mean size), and 0.04 eV at worst."], "search": "The learned potential PET-MAD relaxed 72 starts, and then 48 changes to the lowest. Some were set aside, as it bonded to a spectator (32 starts); a spectator broke up (11 starts); it broke up (3 starts). Another learned potential relaxed the lowest again. DFT relaxed 5 of the proposed structures.", "reaction": "3 CH4(g) → CH2CHCH* + 4 H2(g)", "its_energy_eV": {"covered": {"rev-vdW-DF2": 4.18, "r²SCAN+rVV10": 4.42, "optB88-vdW": 4.12, "RPBE": 5.4, "range": "1.28 eV, 28% of their mean size (0.30 eV without RPBE)", "signs": "agree"}, "clean": {"rev-vdW-DF2": 2.8, "r²SCAN+rVV10": 3.05, "optB88-vdW": 2.85, "RPBE": 3.81}}, "rise_from_the_clean_face_eV": {"rev-vdW-DF2": 1.38, "r²SCAN+rVV10": 1.37, "optB88-vdW": 1.27, "RPBE": 1.59, "range": "0.32 eV, 23% of their mean size (0.11 eV without RPBE)", "signs": "agree"}, "in_rev-vdW-DF2": {"bonded": "C to 1 Ir", "bonded_on_the_clean_face": "C to 1 Al and 1 Ir; C to 1 Al; C to 1 Ir", "bonds_to_the_slab_Å": {"C1–Ir(s)": [1.96]}, "own_bonds_Å": {"C1–H2": 1.1, "C1–C3": 1.43, "C3–H4": 1.09, "C3–C5": 1.36, "C5–H6": 1.09, "C5–H7": 1.09}, "bader_charge_e": -0.25, "bader_charges_e": {"C1": -0.22, "H2": 0.0, "C3": -0.02, "H4": 0.01, "C5": -0.07, "H6": 0.03, "H7": 0.02}, "work_function_eV": {"the_layer_alone": 4.0, "with_it": 3.68}, "wavenumbers_cm-1": "71 107 143 160 256 304 592 685 813 867 965 988 1155 1228 1247 1385 1527 2954 3024 3030 3120", "to_the_nearest_spectators_Å": ["C5–H(l) 2.76", "H4–Al(l) 2.78", "H2–Al(l) 3.21"], "structure_Å": "C1 0.00 0.00 1.97; H2 -0.48 -0.89 2.40; C3 0.34 0.96 2.96; H4 0.80 1.90 2.62; C5 0.13 0.78 4.30; H6 0.40 1.54 5.03; H7 -0.31 -0.15 4.68; Ir(s) 0.19 0.05 0.01; H(l) -2.58 1.22 4.07; Al(l) 2.83 3.63 1.85; Al(l) -2.34 -3.45 1.84"}, "run_times": ["a search for a fragment's layers with the learned potential PET-MAD (124 atoms): 3,212 s on 16 vCPUs (AMD EPYC).", "anneals by molecular dynamics, and relaxations with a learned potential, and not DFT (94 atoms): 96 s on one shared H100.", "relaxations with a learned potential, and not DFT, 2 runs (94 to 101 atoms): 1 s each on one shared H100.", "rev-vdW-DF2 relaxation of a slab in our DFT code, 9 runs (94 to 101 atoms): 71 to 532 s each on 16 vCPUs (AMD EPYC, Intel Xeon).", "rev-vdW-DF2 single point on a slab in our DFT code, with a search for lower electronic states, 3 runs (94 to 101 atoms): 33 to 550 s each on 16 vCPUs (AMD EPYC, Intel Xeon).", "a search for a fragment's poses with the learned potential PET-MAD (71 atoms): 223 s on 16 vCPUs (Intel Xeon).", "a search for a fragment's poses among spectators with the learned potential PET-MAD (101 atoms): 847 s on 16 vCPUs (Intel Xeon).", "r²SCAN+rVV10 single point on a slab in our DFT code, with a search for lower electronic states, 2 runs (94 to 101 atoms): 151 to 177 s each on 16 vCPUs (AMD EPYC).", "optB88-vdW single point on a slab in our DFT code, with a search for lower electronic states, 2 runs (94 to 101 atoms): 41 to 57 s each on 16 vCPUs (AMD EPYC).", "RPBE single point on a slab in our DFT code, with a search for lower electronic states, 2 runs (94 to 101 atoms): 42 to 65 s each on 16 vCPUs (AMD EPYC, Intel Xeon).", "rev-vdW-DF2 force constants of an adsorbate by finite differences in our DFT code, 2 runs (101 atoms): 303 to 815 s each on 16 vCPUs (Intel Xeon)."]}